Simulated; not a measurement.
{"formula": "Ag2CdSnTe3S", "space_group": "Cm", "property": "Raman spectrum", "method": {"name": "harmonic modes at Γ, from force constants by displacements in r²SCAN+rVV10, and Born charges and Raman tensors by perturbation theory in r²SCAN, with Placzek's formula for a powder's areas at 532 nm and 300 K, off resonance", "program": "The DFT code, with our own scripts for the modes, their symmetries and their areas", "known_error": "In our tests on 40 insulators, half of 110 measured Raman lines were met within 1.4%, and nine in ten within 7%."}, "notes": ["Strongest means of largest area. Widths aren't calculated, and a narrow line may stand taller.", "Only a few kinds of bond are examined in naming a mode's motion, so it may also stretch others.", "Stability away from Γ wasn't calculated.", "The values leave out spin–orbit coupling.", "The remaining notes are on the crystal's structure and ground state.", "The ground state's two gaps alone don't show whether spin–orbit coupling has inverted the bands.", "r²SCAN+rVV10 puts Cu's and Ag's filled d levels too high, so such a compound's gap is typically 0.6 to 1.1 eV too narrow, and can close."], "caution": "Some of these results are doubtful; see the notes after them.", "structure": {"cell": {"a": 8.717, "b": 8.92, "c": 7.634, "beta": 124.19}, "sites": [["Ag", "4b", 0, 0.2223, 0], ["Cd", "2a", 0.4851, 0, 0.4593], ["Sn", "2a", 0.0106, 0, 0.4704], ["Te", "2a", 0.6248, 0, 0.2001], ["Te", "4b", 0.1201, 0.2478, 0.7316], ["S", "2a", 0.1262, 0, 0.2415]], "relaxed_in": "r²SCAN+rVV10", "starting_structure": "a calculated one from the Open Quantum Materials Database"}, "values": {"lines_allowed_by_symmetry": 21, "strongest_line_cm-1": null, "strongest_line_percent_of_area": null, "strongest_line_efficiency_1e-9_per_cm_per_sr": null, "total_efficiency_1e-9_per_cm_per_sr": null, "lines": [{"frequency_cm-1": 26, "symmetry": "A′", "area_percent_of_strongest": null, "kinetic_energy_and_motion": "Te 31%, Ag 30%, Cd 26%"}, {"frequency_cm-1": 26, "symmetry": "A″", "area_percent_of_strongest": null, "kinetic_energy_and_motion": "Ag 52%, Te 31%"}, {"frequency_cm-1": 35, "symmetry": "A″", "area_percent_of_strongest": null, "kinetic_energy_and_motion": "Ag 62%, Te 24%"}, {"frequency_cm-1": 51, "symmetry": "A″", "area_percent_of_strongest": null, "kinetic_energy_and_motion": "Ag 49%, Te 33%"}, {"frequency_cm-1": 53, "symmetry": "A′", "area_percent_of_strongest": null, "kinetic_energy_and_motion": "Cd 44%, Te 29%, Sn 21%"}, {"frequency_cm-1": 55, "symmetry": "A′", "area_percent_of_strongest": null, "kinetic_energy_and_motion": "Ag 50%, Sn 19%, Te 18%"}, {"frequency_cm-1": 94, "symmetry": "A′", "area_percent_of_strongest": null, "kinetic_energy_and_motion": "Ag 67%, Te 20%"}, {"frequency_cm-1": 105, "symmetry": "A″", "area_percent_of_strongest": null, "kinetic_energy_and_motion": "Ag 46%, Cd 29%, Te 16%"}, {"frequency_cm-1": 118, "symmetry": "A′", "area_percent_of_strongest": null, "kinetic_energy_and_motion": "Ag 36%, Cd 30%, Te 30%"}, {"frequency_cm-1": 128, "symmetry": "A″", "area_percent_of_strongest": null, "kinetic_energy_and_motion": "Te 75%, Ag 23%"}, {"frequency_cm-1": 129, "symmetry": "A′", "area_percent_of_strongest": null, "kinetic_energy_and_motion": "Te 48%, Ag 40%"}, {"frequency_cm-1": 130, "symmetry": "A′", "area_percent_of_strongest": null, "kinetic_energy_and_motion": "Te 69%, Ag 19%"}, {"frequency_cm-1": 136, "symmetry": "A″", "area_percent_of_strongest": null, "kinetic_energy_and_motion": "Te 70%, Ag 24%"}, {"frequency_cm-1": 139, "symmetry": "A″", "area_percent_of_strongest": null, "kinetic_energy_and_motion": "Te 62%, Cd 31%"}, {"frequency_cm-1": 145, "symmetry": "A′", "area_percent_of_strongest": null, "kinetic_energy_and_motion": "Te 63%, Cd 35%"}, {"frequency_cm-1": 152, "symmetry": "A′", "area_percent_of_strongest": null, "kinetic_energy_and_motion": "Te 62%, Sn 25%"}, {"frequency_cm-1": 182, "symmetry": "A″", "area_percent_of_strongest": null, "kinetic_energy_and_motion": "Sn 57%, Te 43%"}, {"frequency_cm-1": 184, "symmetry": "A′", "area_percent_of_strongest": null, "kinetic_energy_and_motion": "Sn 58%, Te 40%"}, {"frequency_cm-1": 238, "symmetry": "A″", "area_percent_of_strongest": null, "kinetic_energy_and_motion": "S 87%; stretches Ag–S"}, {"frequency_cm-1": 247, "symmetry": "A′", "area_percent_of_strongest": null, "kinetic_energy_and_motion": "S 90%"}, {"frequency_cm-1": 301, "symmetry": "A′", "area_percent_of_strongest": null, "kinetic_energy_and_motion": "S 83%, Sn 16%; stretches Sn–S"}], "optical_modes_by_where_symmetry_allows_them": {"Raman and infrared": "12A′ + 9A″"}, "mean_electronic_permittivity": null}, "ground_state": {"method": "r²SCAN+rVV10", "program": "dft", "energy_above_hull_meV_per_atom": 53, "magnetic_order": "none"}, "notes_on_the_results": {"notes": ["In r²SCAN+rVV10 the crystal has almost no gap, so any laser would be in resonance.", "In r²SCAN+rVV10 the least direct gap is only 0.26 eV, under our limit of 0.3 eV, below which the response to a field may not be converged.", "In r²SCAN+rVV10 the least direct gap is only 0.26 eV, under our limit of 0.7 eV, below which a response of third order depends strongly on the gap, and may not be converged. So the lines' areas, the permittivity and any longitudinal frequency are unsettled, and nothing that rests on them counts as a value.", "Its lines under 50 cm⁻¹ aren't counted among the strongest, in the shares or in the efficiencies. They lie close to the laser's own line, and their areas go nearly as the inverse square of an unsure frequency. As calculated, and in percent of the strongest line above 50 cm⁻¹, those areas are 115 at 26, 2 at 26 and 9 at 35 cm⁻¹.", "By the unsettled areas, the line of largest area above 50 cm⁻¹, at 152 cm⁻¹ and of symmetry A′, has an efficiency of 74146 × 10⁻⁹ per cm and steradian, and 47% of the area of all the transverse lines above 50 cm⁻¹. Together, they have 156732 × 10⁻⁹ per cm and steradian.", "In the vibration at 152 cm⁻¹, with the largest move of an atom taken as 0.1 Å, the first-order changes of length include +0.02 Å for Sn–S (2.46 Å long), +0.04 Å for Ag–S (2.50 Å long), +0.05 Å for Cd–S (2.59 Å long), +0.02 to +0.04 Å for Ag–Te (2.76 to 2.79 Å long, and changing most at 2.76), −0.15 to −0.08 Å for Sn–Te (2.76 to 2.79 Å long, and changing most at 2.79) and −0.05 to +0.07 Å for Cd–Te (2.83 to 2.85 Å long).", "For the three strongest lines above 50 cm⁻¹ by the unsettled areas, the sites with at least 15% of the kinetic energy are: Te1 (32%), Te2 (31%) and Sn (25%) in the A′ line at 152 cm⁻¹; Te2 (49%) and Cd (35%) in the A′ line at 145 cm⁻¹; S (83%) and Sn (16%) in the A′ line at 301 cm⁻¹. An element's sites are numbered in the structure's order.", "With a least direct gap of only 0.26 eV in r²SCAN+rVV10, the Raman strengths are rough, and in our test a gap of 1.2 eV gave ZnO the wrong strongest line. They grow fast as a gap narrows, so any error in the gap shows in them, and a laser of 2.33 eV that is near the real gap, or above it, gives other strengths, by resonance.", "Polar modes are given at their transverse frequencies, with only the Raman area that is scattered within about 15 cm⁻¹ of those. Their longitudinal and oblique waves scatter at other frequencies, up to 316 cm⁻¹, and are left out of the lines, the total and the shares."]}, "run_times": {"this_property": ["r²SCAN+rVV10 finite-difference Γ-point phonons with their ground state (8 atoms, 144 k-points): 3.2 min on 16 vCPUs (AMD EPYC).", "r²SCAN+rVV10 finite-difference Γ-point phonons with their ground state (8 atoms, 640 k-points): 11 min on 16 vCPUs (AMD EPYC).", "r²SCAN DFPT permittivity and Born charges with their ground state (8 atoms, 144 k-points, 1,210-point k-mesh for the density and further k-points of its own for the field's response): 2.9 min on 16 vCPUs (AMD EPYC).", "r²SCAN DFPT Raman tensors and χ⁽²⁾ with their ground state (8 atoms, 48 k-points, 567-point k-mesh for the density and further k-points of its own for the field's response): 60 min on 16 vCPUs (AMD EPYC).", "Together these used 21 vCPU-hours."]}}